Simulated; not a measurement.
{"subject": "Diffusion of one Cu adatom on Ta(110) with Co in a quarter of its top layer", "series": ["Adatoms on Ta(110) with Co in a quarter of its top layer, in which the adatom changes", "Cu adatoms on Ta(110), with a solute in a quarter of its top layer, in which the solute changes"], "substrate": "The cell has Co₄Ta₆₀ and one adatom, in 11.37 × 11.37 Å at 109°, and is 22.4 Å high. It was cut from the bcc crystal (a = 3.281 Å in PBEsol), with close-packed rows along x, and its lowest 32 atoms are held. The added element's arrangement is a chosen model, p(2×2), and wasn't compared with others, such as mixed, clustered or misfitted ones. The clean slab was relaxed in each semilocal method, also from one random shake, which found nothing lower by over 0.02 eV. No other reconstruction was tried, whatever the real face does.", "method": {"PBEsol": "Plane-wave PAW in the DFT code, with a cutoff of 420 eV (the middle of a smooth one), 3 × 3 k-points centred on Γ, Gaussian smearing of 0.15 eV extrapolated to zero, and a dipole correction. Sites and saddles were run without spin, unless a test of each found a lower magnetic state. Each site and saddle is converged to 0.03 eV/Å on DFT's own forces, and each saddle's DFT curvature along its path is negative or nearly zero, unless a doubt says otherwise. Forces had an SCF tolerance of 1e-6 eV an atom, which is looser than the default. Each energy had the default, and the program's search for lower electronic states. In a magnetic slab that search keeps the order of the slab's moments.", "r²SCAN+rVV10": "Converged in the same way at its own lattice constant (+0.4%), with a cutoff of 510 eV. Its points began at PBEsol's, and it had no search of its own for other sites or paths.", "RPBE": "Converged in the same way at its own lattice constant (+1.8%), with a cutoff of 420 eV. Its points began at PBEsol's, and it had no search of its own for other sites or paths.", "search": "The learned potential PET-OMat-S v1.0.0, corrected to this case's 29 PBEsol points, proposed the structures. From 13 unlike places it found 3 sites and traced 7 paths between sites, and 4 exchanges with one surface atom, of which DFT followed the lowest if it came within about 0.6 eV of the hops. Every energy here is DFT's, but which sites a saddle joins, and the stability of each point in other directions, rest on that corrected potential.", "left_out": "The energies have no zero-point or thermal part, and no spin–orbit coupling. The cell is neutral, and the surface has no defects but those named."}, "known_errors": ["No measurement on a strained, capped, alloyed or partly covered metal was compared. Against 87 measured barriers on flat faces, mostly of metals, r²SCAN+rVV10's median error is 26% (0.08 eV), more often too high than too low, which misses our mark of 20%. Between cases that share an adatom or a substrate and differ by over 0.1 eV, it has the right order in 169 of 186 pairs, with a mean error of 47% of the mean difference. The measurements have errors too, and those of different laboratories sometimes differ severalfold. On the 67 that all three have, the median errors are 25% in r²SCAN+rVV10, 26% in PBEsol and 19% in RPBE.", "Against 26 measured adsorption energies of metal atoms, nearly all on metals, r²SCAN+rVV10's median error is 26% (0.53 eV; always guessing the measured median gives 15%), and it binds too strongly in 21. That misses our mark of 10%.", "A harder search from other starts, begun on another potential, was made for 24 random cases of this sort. It changed none of 31 barriers by over 0.03 eV, and 2 more had a value in only one of the searches. Rearranged structures are only met by chance, and it met one over 0.1 eV below the usual search's lowest in 1 of those cases. In one its lowest site was 1.6 eV (20%) higher.", "In 15 random cases on flat metals, two more layers with a finer k-mesh and more vacuum changed barriers by a mean of 0.01 eV (2% of their mean size) and at most 0.03 eV, and adsorption energies by a mean of 0.04 eV (1% or less of their mean size) and at most 0.14 eV. In 1 case the larger cell gave no barrier. In one more the two cells' lowest sites were unlike structures, 2.8 eV apart.", "In 11 random cases on flat metals, a wider cell changed barriers by a mean of 0.01 eV (3% of their mean size) and at most 0.07 eV, and adsorption energies by a mean of 0.04 eV (1% of their mean size) and at most 0.11 eV. In one more the two cells' lowest sites were unlike structures, 1.1 eV apart."], "meanings": "An adsorption energy is from the clean slab and the free atom, and is negative where the atom binds. A barrier for hopping is the highest saddle on the lowest route that was found from the adatom's lowest site to a copy of it, less that site's energy. A structure counts as rearranged, and not as a site, if an atom of the slab has left its place, or if the adatom lies over 2 Å below where it would touch the slab from above (by covalent radii). In an exchange the adatom takes a surface atom's place, and that atom becomes the adatom. Its barrier also counts from the lowest site.", "doubts": ["Some of these results are doubtful; see the notes after them."], "energies_eV": {"barrier for hopping, in the easiest direction": {"PBEsol": 0.662, "r²SCAN+rVV10": 0.572, "RPBE": 0.475}, "barrier for exchange with a surface atom": {"PBEsol": 0.764, "r²SCAN+rVV10": 0.769, "RPBE": 0.817}, "adsorption energy": {"PBEsol": -3.985, "r²SCAN+rVV10": -4.025, "RPBE": -3.145}}, "agreement_between_methods": ["The barrier for hopping spans 0.187 eV among these 3 methods, or 33% of their mean size.", "The adsorption energy spans 0.880 eV among these 3 methods, or 24% of their mean size.", "Of the easiest hop and exchange, the easiest hop is lower in PBEsol, r²SCAN+rVV10 and RPBE.", "They agree on the sign of each energy that more than one of them gives."], "rates_per_second": {"about": "At 25, 100, 250 and 400 °C, for crossing one copy of that saddle from the site that its barrier counts from, by transition-state theory with no tunnelling or recrossing. Every method takes PBEsol's prefactors, which treat the adatom alone, on a held slab, as a quantum harmonic oscillator. The prefactors haven't been checked against measurements, and an error of 0.1 eV in a barrier changes a rate 49-fold at 25 °C and 5.6-fold at 400 °C.", "hopping, in the easiest direction": {"prefactor": "2.4e12, 2.4e12, 2.4e12, 2.4e12 (from vibrations of 2.3, 3.8 and 4.9 THz at the site, and 3.3 and 5.5 THz across the saddle)", "PBEsol": "1.5e1, 2.7e3, 1.0e6, 2.6e7", "r²SCAN+rVV10": "5.1e2, 4.5e4, 7.4e6, 1.2e8", "RPBE": "2.2e4, 9.2e5, 6.3e7, 6.6e8", "fastest_over_slowest": "1.4e3, 3.4e2, 63, 25"}, "exchange with a surface atom": {"prefactor": "2.4e12, 2.4e12, 2.4e12, 2.4e12 (assumed to be that for hopping in the easiest direction, so these rates may be tenfold off or more)", "PBEsol": "2.9e-1, 1.1e2, 1.0e5, 4.5e6", "r²SCAN+rVV10": "2.4e-1, 9.8e1, 9.3e4, 4.2e6", "RPBE": "3.7e-2, 2.2e1, 3.2e4, 1.8e6", "fastest_over_slowest": "7.9, 5.2, 3.2, 2.5"}}, "routes_in_PBEsol": {"barrier for hopping, in the easiest direction": "Routes of this height span the whole plane. On the corrected potential one of them has 2 moves, of 1.8 and 3.9 Å, and advances by (-1.9, 5.4) Å.", "barrier for exchange with a surface atom": "On the corrected potential the Co atom that is pushed out ends 2.9 Å from where the adatom was."}, "sites_and_saddles_in_PBEsol": {"lowest site": {"place": "0.3 Å from a long bridge (the lattice's own site)", "nearest_neighbours_A": "1 Co at 2.35, 1 Ta at 2.58, 2 Ta at 2.77", "height_over_the_clean_slab's_outermost_atom_A": 1.54, "most_displaced_atom_of_the_slab": "Co, by 0.17 Å", "adatom's_Bader_charge_e": -0.38, "adatom's_Hirshfeld_moment_muB": 0.0, "change_in_the_work_function_eV": -0.04, "atoms_around_the_adatom_A": "Cu 0.00 0.00 0.00; Co 0.85 1.20 -1.83; Ta -1.21 -1.71 -1.50; Ta 1.64 -1.64 -1.51; Ta -2.10 1.00 -1.51; Ta -0.18 -0.25 -3.68; Ta 3.56 1.05 -1.53; Ta -0.20 3.71 -1.53"}, "saddle of the hop": {"energy_over_the_lowest_site_eV": 0.662, "place": "0.2 Å from a short bridge", "nearest_neighbours_A": "1 Ta at 2.49, 1 Ta at 2.54", "height_over_the_clean_slab's_outermost_atom_A": 2.04, "most_displaced_atom_of_the_slab": "Ta, by 0.06 Å", "adatom's_Bader_charge_e": -0.35, "adatom's_Hirshfeld_moment_muB": 0.0, "change_in_the_work_function_eV": -0.14, "adatom's_rough_share_of_the_motion_along_the_path": 0.97, "atoms_around_the_adatom_A": "Cu 0.00 0.00 0.00; Ta -1.39 -0.21 -2.05; Ta 1.53 -0.21 -2.02; Co 0.54 2.50 -2.29; Ta -0.39 -2.85 -1.98; Ta -2.26 2.47 -2.02"}, "saddle of the exchange": {"energy_over_the_lowest_site_eV": 0.764, "nearest_neighbours_A": "1 Co at 2.29, 1 Ta at 2.49, 1 Ta at 2.76, 1 Ta at 2.78, 1 Ta at 2.79, 1 Ta at 2.90", "height_over_the_clean_slab's_outermost_atom_A": -0.05, "most_displaced_atom_of_the_slab": "Co, by 1.93 Å, with its neighbours 1 Cu at 2.29, 1 Ta at 2.29, 1 Ta at 2.49, 1 Ta at 2.51 Å", "adatom's_Bader_charge_e": -0.62, "adatom's_Hirshfeld_moment_muB": 0.0, "change_in_the_work_function_eV": 0.02, "adatom's_rough_share_of_the_motion_along_the_path": 0.11, "atoms_around_the_adatom_A": "Cu 0.00 0.00 0.00; Co 1.18 1.74 0.91; Ta -0.70 -0.95 -2.20; Ta 1.28 -2.45 0.08; Ta -1.62 -2.25 0.05; Ta -2.76 0.42 0.08; Ta 1.23 1.80 -1.91; Ta 2.18 -0.90 -2.07; Ta -1.61 1.79 -2.07; Ta 3.24 0.60 0.08; Ta -0.57 3.31 0.08; Ta 0.26 -3.57 -2.15"}, "end of the exchange": {"nearest_neighbours_A": "1 Co at 2.36, 1 Ta at 2.54, 1 Ta at 2.80, 2 Ta at 2.83, 1 Ta at 2.94, 2 Ta at 3.02", "height_over_the_clean_slab's_outermost_atom_A": -0.09, "most_displaced_atom_of_the_slab": "Co, by 2.21 Å, with its neighbours 1 Ta at 2.32, 1 Cu at 2.36, 2 Ta at 2.53 Å", "place": "in the place of the atom that it pushed out", "adatom's_Bader_charge_e": -0.61, "adatom's_Hirshfeld_moment_muB": 0.0, "cell's_moment_muB": 1.07, "change_in_the_work_function_eV": -0.03, "atoms_around_the_adatom_A": "Cu 0.00 0.00 0.00; Co 1.13 1.60 1.32; Ta -0.79 -1.11 -2.14; Ta 1.14 1.61 -1.99; Ta -2.82 0.27 0.11; Ta 1.20 -2.57 0.11; Ta -1.70 -2.40 0.09; Ta 2.99 0.38 0.12; Ta -0.64 2.95 0.12; Ta -1.72 1.60 -2.06; Ta 2.08 -1.09 -2.06; Ta 2.27 3.22 0.12"}, "other site 1": {"energy_over_the_lowest_site_eV": 0.187, "place": "0.3 Å from a threefold site", "nearest_neighbours_A": "1 Co at 2.34, 2 Ta at 2.58", "height_over_the_clean_slab's_outermost_atom_A": 1.51, "most_displaced_atom_of_the_slab": "Co, by 0.29 Å", "adatom's_Bader_charge_e": -0.38, "adatom's_Hirshfeld_moment_muB": 0.0, "change_in_the_work_function_eV": -0.02, "atoms_around_the_adatom_A": "Cu 0.00 0.00 0.00; Co -1.27 0.90 -1.74; Ta 1.96 0.76 -1.49; Ta -0.06 -2.11 -1.49; Ta 2.75 -1.95 -1.50; Ta 0.86 3.40 -1.50; Ta 0.88 -0.63 -3.66; Ta -2.92 -1.95 -1.50; Ta -0.12 2.05 -3.65; Ta -1.98 -0.57 -3.65"}}, "clean_surface": {"work_function_eV": {"PBEsol": 4.5, "r²SCAN+rVV10": 4.55, "RPBE": 4.25}, "top_layer's_d_band_centre_from_the_Fermi_level_eV": {"PBEsol": {"Co": -1.0, "Ta": 1.01}}, "largest_Hirshfeld_moment_of_an_atom_muB": {"PBEsol": 0.0, "r²SCAN+rVV10": 1.37, "RPBE": 0.47}}, "free_atom": {"moment_muB": {"PBEsol": 1.0, "r²SCAN+rVV10": 1.0, "RPBE": 1.0}}, "notes_on_the_results": {"doubts": ["The clean slab is magnetic in r²SCAN+rVV10 (up to 1.37 μB on an atom) and RPBE (up to 0.47 μB on an atom), but not in PBEsol. That magnetism may be an error of the functional, which its values then carry."]}, "run_times": ["r²SCAN+rVV10 relaxation of a bulk metal in the DFT code (1 atoms): 12 s on 8 vCPUs (AMD EPYC).", "r²SCAN+rVV10 relaxation of a clean slab (64 atoms): 1,860 s on 16 vCPUs (Intel Xeon).", "PBEsol relaxation of a bulk metal in the DFT code (1 atoms): 8 s on 8 vCPUs (AMD EPYC).", "PBEsol relaxation of a clean slab, 2 runs (64 atoms): 104 to 1,496 s each on 16 vCPUs (AMD EPYC, Intel Xeon).", "search for sites and paths on the learned potential PET-OMat-S v1.0.0 (65 atoms): 169 s on 8 vCPUs (AMD EPYC).", "PBEsol single points that steer the search in the DFT code, 4 runs (65 atoms): 244 to 330 s each on 16 vCPUs (AMD EPYC, Intel Xeon).", "search for sites and paths on the learned potential PET-OMat-S v1.0.0, corrected to the DFT points so far, 3 runs (65 atoms): 250 to 301 s each on 8 vCPUs (AMD EPYC, Intel Xeon).", "PBEsol points that settle a minimum, and its search for lower states, in the DFT code, 3 runs (65 atoms): 733 to 4,038 s each on 16 vCPUs (AMD EPYC, Intel Xeon).", "PBEsol points that settle a saddle, and its search for lower states, in the DFT code, 2 runs (65 atoms): 969 to 2,156 s each on 16 vCPUs (AMD EPYC, Intel Xeon).", "PBEsol single point of a clean slab, with the search for lower states, in the DFT code (64 atoms): 691 s on 16 vCPUs (Intel Xeon).", "PBEsol states of a free atom in the DFT code (1 atoms): 11 s on 8 vCPUs (AMD EPYC).", "PBEsol single points for the adatom's vibrations in the DFT code, 2 runs (65 atoms): 499 to 583 s each on 16 vCPUs (AMD EPYC, Intel Xeon).", "r²SCAN+rVV10 single point of a clean slab, with the search for lower states, in the DFT code (64 atoms): 1,919 s on 16 vCPUs (Intel Xeon).", "r²SCAN+rVV10 states of a free atom in the DFT code (1 atoms): 30 s on 8 vCPUs (AMD EPYC).", "r²SCAN+rVV10 points that settle a minimum, and its search for lower states, in the DFT code, 2 runs (65 atoms): 7,151 to 13,427 s each on 16 vCPUs (AMD EPYC, AMD EPYC 9755).", "r²SCAN+rVV10 points that settle a saddle, and its search for lower states, in the DFT code, 2 runs (65 atoms): 8,902 to 22,417 s each on 16 vCPUs (AMD EPYC, Intel Xeon).", "RPBE relaxation of a bulk metal in the DFT code (1 atoms): 9 s on 8 vCPUs (AMD EPYC).", "RPBE relaxation of a clean slab, 2 runs (64 atoms): 143 to 2,975 s each on 16 vCPUs (Intel Xeon).", "RPBE single point of a clean slab, with the search for lower states, in the DFT code (64 atoms): 5,795 s on 16 vCPUs (AMD EPYC 9755).", "RPBE states of a free atom in the DFT code (1 atoms): 11 s on 8 vCPUs (AMD EPYC).", "RPBE points that settle a minimum, and its search for lower states, in the DFT code, 2 runs (65 atoms): 4,482 to 4,794 s each on 16 vCPUs (AMD EPYC 9755, Intel Xeon).", "RPBE points that settle a saddle, and its search for lower states, in the DFT code, 2 runs (65 atoms): 5,062 to 5,652 s each on 16 vCPUs (AMD EPYC 9755)."]}